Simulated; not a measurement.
{"formula": "Ba4RhSe", "space_group": "C2/m", "property": "magnetic moments under pressure", "method": {"name": "r²SCAN+rVV10, from cells of slightly less and more volume with the shape and atoms relaxed, at 0 K", "program": "dft", "known_error": "In our tests of r²SCAN on three strongly magnetic metals, the net moment's fall with pressure was within 12% of the measured one in two of them, but three times too small in YFe₂, and in 29 crystals whose d ln m/d ln V was 1 or more, another meta-GGA found no magnetic order in half, and typically differed by a factor of two in the rest."}, "notes": ["The remaining notes are on the crystal's structure and ground state.", "r²SCAN+rVV10 can give a metal moments that are too large, or that the real one lacks, and can choose the wrong order."], "caution": "The crystal's structure or ground state is in some doubt; see the notes after the results.", "values": {"log_moment_slope_with_log_volume": null, "hydrostatic_bulk_modulus_GPa": null}, "structure": {"cell": {"a": 15.111, "b": 4.572, "c": 8.109, "beta": 101.11}, "sites": [["Ba", "4i", 0.1131, 0, 0.3456], ["Ba", "4i", 0.3856, 0, 0.1188], ["Rh", "2a", 0, 0, 0], ["Se", "2d", 0, 0.5, 0.5]], "relaxed_in": "r²SCAN+rVV10", "starting_structure": "a calculated one from the Alexandria database"}, "ground_state": {"method": "r²SCAN+rVV10", "program": "dft", "energy_above_hull_meV_per_atom": 81, "magnetic_order": "ferromagnetic", "kind_of_order_is_decided_in_this_method": false}, "notes_on_the_results": {"notes": ["Under pressure the cell has a strain that costs next to nothing, so no slope is given.", "The remaining notes are on the crystal's structure and ground state.", "The magnetic order is undecided, since no order with opposed spins was tried."]}, "run_times": {"this_property": ["r²SCAN+rVV10 relaxation in a fixed cell, 7 runs (6 atoms, 384 k-points, spin-polarised): from 24 s (1 step) to 77 s (4 steps) on 16 vCPUs (AMD EPYC), summing to 6.5 min."]}}